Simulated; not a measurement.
{"material": "amorphous SiO₂/largely crystalline HfO₂ with an oxide layer of 75% Lu and 25% Ca", "family": "dipole layers between amorphous silica and largely crystalline hafnia", "design": {"dopant": "Ca", "codopant": "Lu", "share": 75}, "added_cations_1e14_per_cm2": {"Ca": 1.81, "Lu": 5.44}, "method": "Learned potentials made this structure. NEP89 quenched the two films, and PET-MAD relaxed them, and then, with every mass set to 25 u, melted the middle of the stack at 5000 K, held it at 3200 K for 4.5 ps, cooled it to 1400 K in 9 ps and then to 100 K, and relaxed it. r²SCAN at 500 eV (PAW, Γ point, dipole correction) then relaxed it for up to 12 steps, towards 0.12 eV/Å. Atoms tagged 0 stayed where the potentials put them, and those tagged 2 moved as one body. The undoped stacks' and crystalline oxides' values were calculated beforehand in the DFT code, with the same PAW files. A threshold shift is the vacuum step of a blank, which is the same stack with a layer of HfO₂, less this stack's.", "check_against_measurements": "This method missed its check: for six elements, differences between mean shifts were 0.32 V off, where 0.25 was allowed and predicting no change gives 0.44. That supports a large change's direction, and not its size. The other quantities are unchecked. No measured shift was compared for Ca. No measured shift was compared for Lu.", "limits": "There is no silicon channel, gate metal or fixed charge, and the layer was put at the interface by hand. The potentials have no explicit long-range electrostatics. PET-MAD's energies favour large dipoles more than r²SCAN's do, so it probably exaggerates differences between layers. The slab's free faces can set its gap. The melt's height is fixed by an assumed volume for each oxide, which the added thickness mostly repeats.", "note": "This is one small glass. Its step scatters from glass to glass by 0.6 to 1.2 V, depending on the layer, so only the mean of many is a prediction. A state's shares are as the DFT code divides it among the atoms, and another division would give other shares.", "zero_of_the_shifts": "The blank only adds HfO₂ to HfO₂, which should shift nothing, yet its vacuum step lies 0.26 ± 0.05 V from that of the stack with no layer, for an unknown cause. So the zero of these shifts is unsure by about that much, and those from the blank were mostly more negative than the measured ones.", "threshold_shift_of_all_cells_V": {"mean": -0.442, "standard_error": 0.078, "cells": 128, "mean_from_the_stack_with_no_layer": -0.178}, "r2SCAN": {"vacuum_step_hafnia_less_silica_eV": -0.094, "slab_gap_eV": 4.206, "highest_filled_state_shares": {"O": 0.93, "Si": 0.0, "Hf": 0.04, "Lu": 0.03, "Ca": 0.0}, "lowest_empty_state_shares": {"O": 0.69, "Si": 0.16, "Hf": 0.03, "Lu": 0.1, "Ca": 0.03}, "threshold_shift_V": -1.051, "largest_force_left_eV_per_angstrom": 0.116, "dopants": {"Ca": {"effective_coordination_number": 4.26, "oxygen_bond_angstrom": 2.313, "share_of_its_oxygens_on_Si": 0.56, "share_of_its_oxygens_on_Hf": 0.33}, "Lu": {"effective_coordination_number": 4.43, "oxygen_bond_angstrom": 2.162, "share_of_its_oxygens_on_Si": 0.4, "share_of_its_oxygens_on_Hf": 0.5}}, "Si_O_Si_bridges": 44, "oxygens_on_one_Si": 8, "O_O_bonds": 0}, "structure_from_the_learned_potentials": {"cell_angstrom": [10.5, 10.5, 29.0], "elements": "O O O O O O O O O Si O O Si Si O Si Si Si O O O O O O O Si O O O O O Si O O O O O O O O O O Si Si Si O Si O O O Si O O O Si Si O O Si Si Si O Si O Si Si O O Si O Si Si O Hf O O Hf Hf Hf O O Hf Hf O O O O Hf O O O O Hf Hf Hf Hf Hf O O O O Hf Hf O O O Hf O Hf O O O Hf Hf O O Hf O O Hf O Hf O O O Hf Hf O O O O O O Hf O O O O O O O O O O O Lu O Lu O Ca O O O O O Ca O Lu O Lu O Lu Lu", "tags": "0110111011010100010100100010011100100001110011011111110100010000010011112111221212211112112211111122211222221222112122222212122111112212221211111111111111111111111", "positions_angstrom": [[2.528, 2.356, 7.872], [2.774, 7.989, 11.084], [9.71, 0.509, 10.974], [9.384, 2.866, 5.599], [2.648, 2.732, 12.351], [0.664, 4.467, 11.686], [7.776, 6.177, 14.844], [5.701, 1.542, 8.258], [3.939, 2.148, 10.142], [1.541, 7.827, 10.016], [9.777, 0.232, 5.869], [0.517, 6.805, 10.725], [1.121, 2.605, 8.646], [9.547, 0.737, 12.661], [4.651, 5.591, 5.33], [5.046, 5.304, 8.484], [5.757, 1.38, 6.645], [9.8, 9.755, 9.944], [10.267, 6.33, 7.685], [8.2, 1.711, 12.744], [6.161, 8.542, 7.987], [0.676, 4.146, 8.49], [4.463, 9.052, 12.582], [8.3, 8.687, 6.318], [2.06, 7.514, 8.47], [2.782, 2.344, 6.254], [9.197, 9.816, 13.339], [6.246, 7.569, 5.544], [6.214, 5.723, 7.452], [8.813, 8.643, 10.621], [0.842, 9.265, 9.97], [10.088, 5.585, 11.252], [2.756, 3.814, 5.566], [6.211, 10.37, 6.17], [6.378, 2.055, 10.878], [10.495, 1.789, 7.805], [9.468, 9.701, 8.324], [2.093, 6.323, 6.161], [4.251, 1.66, 6.032], [4.489, 9.36, 9.838], [1.339, 2.107, 10.154], [6.408, 7.866, 10.678], [6.706, 8.83, 6.49], [8.045, 3.649, 6.186], [3.655, 9.397, 11.249], [5.617, 1.298, 13.451], [3.29, 5.213, 6.148], [7.514, 7.862, 12.935], [0.251, 1.442, 13.447], [4.74, 6.66, 9.343], [2.665, 1.785, 11.024], [5.543, 4.031, 9.345], [6.868, 10.177, 11.764], [9.042, 5.758, 12.516], [1.117, 7.121, 7.199], [6.724, 1.233, 12.263], [1.428, 1.684, 5.605], [7.371, 4.934, 5.358], [9.78, 4.975, 8.451], [1.92, 4.202, 12.68], [6.162, 5.963, 5.847], [6.855, 2.518, 6.209], [9.676, 9.382, 6.753], [8.59, 4.231, 7.626], [10.389, 1.69, 6.173], [5.471, 8.134, 9.377], [3.717, 4.89, 7.678], [0.492, 8.458, 6.508], [7.502, 8.733, 11.55], [9.215, 5.169, 9.954], [5.432, 2.421, 9.621], [7.594, 6.235, 13.227], [3.519, 9.045, 23.67], [3.736, 3.946, 17.37], [0.242, 2.642, 19.408], [0.026, 5.456, 19.931], [1.77, 2.645, 23.24], [1.77, 7.894, 23.238], [10.365, 4.177, 18.203], [7.022, 6.604, 23.607], [3.348, 2.627, 19.073], [3.519, 5.23, 22.14], [5.27, 7.893, 23.239], [1.785, 0.108, 18.089], [7.017, 7.986, 19.574], [4.712, 7.464, 14.565], [7.042, 5.497, 20.062], [0.023, 10.48, 22.139], [1.817, 7.974, 17.677], [8.688, 5.448, 18.002], [0.018, 3.795, 23.664], [5.269, 9.36, 21.85], [1.839, 1.424, 19.59], [5.243, 1.551, 19.452], [5.207, 6.832, 19.529], [10.458, 9.453, 18.208], [7.022, 4.11, 18.582], [10.474, 3.537, 16.329], [0.021, 6.606, 23.606], [3.521, 1.355, 23.612], [1.77, 4.109, 21.848], [7.022, 9.378, 18.058], [3.568, 9.43, 18.1], [8.772, 9.364, 21.846], [1.772, 1.382, 21.658], [8.773, 6.635, 21.652], [8.77, 2.643, 23.233], [0.021, 9.047, 23.664], [8.71, 1.495, 19.534], [7.017, 3.794, 23.659], [5.267, 1.381, 21.652], [7.021, 1.354, 23.603], [8.799, 6.887, 19.459], [1.859, 6.624, 19.411], [5.27, 6.632, 21.655], [0.106, 7.253, 14.859], [5.268, 2.644, 23.233], [8.769, 4.112, 21.845], [8.776, 1.384, 21.65], [0.019, 5.229, 22.138], [1.772, 6.631, 21.655], [7.02, 10.477, 22.137], [10.454, 0.183, 19.983], [3.52, 3.796, 23.666], [3.588, 0.204, 19.989], [7.019, 5.229, 22.138], [3.52, 10.478, 22.144], [0.079, 7.937, 19.585], [5.468, 5.48, 18.024], [1.866, 5.042, 17.966], [6.894, 9.122, 15.884], [3.485, 8.006, 19.583], [1.773, 9.358, 21.846], [8.771, 7.896, 23.235], [7.003, 0.201, 19.905], [3.52, 6.604, 23.61], [0.02, 1.354, 23.61], [5.268, 4.11, 21.844], [3.56, 5.535, 20.018], [7.02, 9.045, 23.663], [6.929, 2.703, 19.994], [5.515, 2.917, 17.862], [8.61, 2.95, 18.138], [8.792, 8.165, 17.724], [3.151, 5.229, 12.638], [1.103, 2.24, 15.221], [5.277, 0.122, 17.988], [1.678, 8.36, 15.656], [6.254, 5.527, 12.736], [9.979, 5.198, 14.878], [2.775, 0.227, 11.431], [0.129, 9.673, 16.124], [8.732, 0.157, 18.013], [3.054, 2.655, 16.017], [5.24, 8.038, 17.716], [4.456, 3.274, 14.171], [3.467, 9.595, 15.967], [8.988, 8.668, 15.088], [4.636, 4.81, 15.738], [5.824, 6.552, 16.084], [1.346, 4.077, 14.159], [5.135, 9.601, 14.678], [4.544, 6.775, 12.593]]}, "structure_after_r2SCAN": {"cell_angstrom": [10.5, 10.5, 29.0], "elements": "O O O O O O O O O Si O O Si Si O Si Si Si O O O O O O O Si O O O O O Si O O O O O O O O O O Si Si Si O Si O O O Si O O O Si Si O O Si Si Si O Si O Si Si O O Si O Si Si O Hf O O Hf Hf Hf O O Hf Hf O O O O Hf O O O O Hf Hf Hf Hf Hf O O O O Hf Hf O O O Hf O Hf O O O Hf Hf O O Hf O O Hf O Hf O O O Hf Hf O O O O O O Hf O O O O O O O O O O O Lu O Lu O Ca O O O O O Ca O Lu O Lu O Lu Lu", "tags": "0110111011010100010100100010011100100001110011011111110100010000010011112111221212211112112211111122211222221222112122222212122111112212221211111111111111111111111", "positions_angstrom": [[2.528, 2.356, 7.872], [2.81, 8.015, 11.068], [9.69, 0.569, 10.781], [9.384, 2.866, 5.599], [2.776, 2.734, 12.315], [0.846, 4.445, 11.484], [7.947, 6.074, 14.695], [5.701, 1.542, 8.258], [3.98, 2.089, 10.124], [1.574, 7.844, 10.012], [9.777, 0.232, 5.869], [0.553, 6.824, 10.699], [1.121, 2.605, 8.646], [9.656, 0.75, 12.466], [4.651, 5.591, 5.33], [5.046, 5.304, 8.484], [5.757, 1.38, 6.645], [9.846, 9.742, 9.896], [10.267, 6.33, 7.685], [8.312, 1.713, 12.65], [6.161, 8.542, 7.987], [0.676, 4.146, 8.49], [4.616, 9.099, 12.426], [8.3, 8.687, 6.318], [2.06, 7.514, 8.47], [2.782, 2.344, 6.254], [9.34, 9.8, 13.086], [6.246, 7.569, 5.544], [6.214, 5.723, 7.452], [8.902, 8.582, 10.538], [0.896, 9.292, 9.943], [10.208, 5.54, 11.189], [2.756, 3.814, 5.566], [6.211, 10.37, 6.17], [6.46, 2.073, 10.817], [10.495, 1.789, 7.805], [9.468, 9.701, 8.324], [2.093, 6.323, 6.161], [4.251, 1.66, 6.032], [4.484, 9.364, 9.755], [1.375, 2.096, 10.14], [6.451, 7.865, 10.636], [6.706, 8.83, 6.49], [8.045, 3.649, 6.186], [3.693, 9.42, 11.186], [5.759, 1.237, 13.332], [3.29, 5.213, 6.148], [7.67, 7.774, 12.814], [0.436, 1.453, 13.09], [4.746, 6.658, 9.353], [2.694, 1.765, 11.006], [5.534, 4.032, 9.341], [6.995, 10.161, 11.635], [9.201, 5.64, 12.463], [1.117, 7.121, 7.199], [6.86, 1.206, 12.15], [1.428, 1.684, 5.605], [7.371, 4.934, 5.358], [9.78, 4.975, 8.451], [2.101, 4.27, 12.502], [6.162, 5.963, 5.847], [6.855, 2.518, 6.209], [9.676, 9.382, 6.753], [8.59, 4.231, 7.626], [10.389, 1.69, 6.173], [5.478, 8.134, 9.364], [3.717, 4.89, 7.678], [0.492, 8.458, 6.508], [7.615, 8.703, 11.478], [9.241, 5.164, 9.948], [5.455, 2.422, 9.609], [7.755, 6.14, 13.094], [3.86, 8.892, 23.183], [4.037, 3.899, 16.999], [0.544, 2.501, 19.048], [0.352, 5.331, 19.485], [2.111, 2.491, 22.753], [2.112, 7.74, 22.75], [10.711, 4.018, 17.833], [7.363, 6.451, 23.119], [3.67, 2.511, 18.635], [3.86, 5.076, 21.652], [5.612, 7.739, 22.751], [2.084, 0.006, 17.652], [7.361, 7.839, 19.091], [4.727, 7.474, 14.335], [7.426, 5.354, 19.572], [0.365, 10.326, 21.652], [2.207, 7.84, 17.221], [9.092, 5.32, 17.475], [0.359, 3.642, 23.176], [5.61, 9.206, 21.363], [2.161, 1.313, 19.137], [5.564, 1.448, 18.963], [5.518, 6.722, 19.09], [10.803, 9.342, 17.742], [7.359, 3.981, 18.1], [10.824, 3.293, 16.008], [0.362, 6.452, 23.119], [3.863, 1.202, 23.125], [2.112, 3.955, 21.361], [7.339, 9.279, 17.638], [3.86, 9.335, 17.705], [9.114, 9.21, 21.359], [2.114, 1.229, 21.171], [9.115, 6.481, 21.165], [9.111, 2.489, 22.746], [0.362, 8.893, 23.177], [9.04, 1.356, 19.066], [7.359, 3.64, 23.172], [5.608, 1.227, 21.165], [7.363, 1.2, 23.116], [9.138, 6.744, 18.963], [2.188, 6.511, 18.953], [5.611, 6.478, 21.167], [0.36, 7.154, 14.484], [5.61, 2.49, 22.746], [9.111, 3.958, 21.358], [9.117, 1.23, 21.163], [0.361, 5.075, 21.651], [2.114, 6.477, 21.168], [7.362, 10.324, 21.65], [10.777, 0.035, 19.506], [3.862, 3.643, 23.178], [3.92, 0.08, 19.505], [7.361, 5.075, 21.651], [3.862, 10.325, 21.656], [0.417, 7.794, 19.081], [5.818, 5.389, 17.581], [2.16, 4.925, 17.527], [7.147, 9.009, 15.516], [3.784, 7.879, 19.197], [2.114, 9.204, 21.359], [9.113, 7.742, 22.747], [7.33, 0.062, 19.425], [3.861, 6.45, 23.123], [0.362, 1.201, 23.122], [5.609, 3.957, 21.356], [3.906, 5.373, 19.499], [7.362, 8.891, 23.176], [7.249, 2.568, 19.504], [5.827, 2.836, 17.391], [8.948, 2.825, 17.707], [9.125, 8.054, 17.227], [3.352, 5.238, 12.292], [1.483, 2.174, 14.803], [5.604, 0.034, 17.499], [2.072, 8.183, 15.18], [6.4, 5.459, 12.602], [10.14, 5.141, 14.827], [2.783, 0.214, 11.427], [0.525, 9.549, 15.685], [9.062, 0.035, 17.53], [3.405, 2.613, 15.623], [5.496, 7.967, 17.337], [4.741, 3.312, 13.833], [3.674, 9.64, 15.625], [9.29, 8.577, 14.833], [4.804, 4.839, 15.355], [6.014, 6.547, 15.729], [1.546, 4.203, 13.978], [5.367, 9.673, 14.453], [4.733, 6.795, 12.371]]}, "run_times": ["melt and quench of 2 cells with the learned potential PET-MAD, 64 runs (163 atoms): 2,431 to 6,362 s each on 4 vCPUs (AMD EPYC, Intel Xeon).", "r²SCAN relaxation, 128 runs (163 atoms): 152 to 1,458 s each on 16 vCPUs (AMD EPYC, Intel Xeon).", "HSE06 single point, 4 runs (163 atoms): 861 to 1,273 s each on 16 vCPUs (AMD EPYC, Intel Xeon)."]}